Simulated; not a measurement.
{"formula": "AcH2I3", "space_group": "C2/m", "property": "electric field gradients and quadrupole couplings", "method": {"name": "r²SCAN+rVV10", "program": "dft", "known_error": "In our tests on 74 crystals, 83 quadrupole couplings of various elements lay typically 10% from the measured ones, and within 25% four times in five, though small ones can be far off."}, "notes": ["The gradients are for atoms at rest. Vzz is the tensor's principal value of largest size. A coupling is the size of eQVzz/h, for the isotope's tabulated quadrupole moment Q (Stone, IAEA, INDC(NDS)-0833, 2021). A site's number counts its element's sites in the structure's order.", "Spin–orbit coupling is left out, which can move the gradients at and beside I. In our tests it moved some heavy elements' by next to nothing, and Bi's in Bi₂Se₃ by over half.", "We haven't compared a gradient at Ac1 and Ac2 with measurement, so the known error doesn't cover it.", "Our tests had no ²H.", "The remaining notes are on the crystal's structure and ground state.", "The gap of a halide in r²SCAN+rVV10 is typically 25 to 35% too narrow, by our tests.", "With spin–orbit coupling a gap in r²SCAN+rVV10 is usually too narrow, so it needn't be nearer the real one than the gap without."], "values": {"sites": {"Ac1": {"Vzz_1e21_V_per_m2": -17.7, "asymmetry": 0.24}, "Ac2": {"Vzz_1e21_V_per_m2": -18.1, "asymmetry": 0.21}, "H1": {"Vzz_1e21_V_per_m2": 3.23, "asymmetry": 0.0, "isotope": "2H", "quadrupole_coupling_size_MHz": 0.223, "highest_NQR_line_MHz": 0.167}, "H2": {"Vzz_1e21_V_per_m2": 3.22, "asymmetry": 0.0, "isotope": "2H", "quadrupole_coupling_size_MHz": 0.222, "highest_NQR_line_MHz": 0.167}, "I1": {"Vzz_1e21_V_per_m2": -13.3, "asymmetry": 0.05, "Vzz_axis": "along b", "isotope": "127I", "quadrupole_coupling_size_MHz": 221, "highest_NQR_line_MHz": 66.2}, "I2": {"Vzz_1e21_V_per_m2": -12.4, "asymmetry": 0.07, "Vzz_axis": "at 88° to its shortest bond (to Ac)", "isotope": "127I", "quadrupole_coupling_size_MHz": 207, "highest_NQR_line_MHz": 62.0}}}, "structure": {"cell": {"a": 13.529, "b": 8.491, "c": 8.679, "beta": 113.24}, "sites": [["Ac", "2a", 0, 0, 0], ["Ac", "2c", 0, 0, 0.5], ["H", "4i", 0.3406, 0, 0.3534], ["H", "4i", 0.3627, 0, 0.2871], ["I", "4i", 0.2002, 0, 0.8734], ["I", "8j", 0.0946, 0.2549, 0.3073]], "relaxed_in": "r²SCAN+rVV10", "starting_structure": "a calculated one from the Alexandria database"}, "ground_state": {"method": "r²SCAN+rVV10", "program": "dft", "energy_above_hull_meV_per_atom": 117, "magnetic_order": "none"}, "notes_on_the_results": {"notes": ["By Löwdin's projections, I1's p orbital along the axis of Vzz holds 1.83 electrons, and the two across it 1.72 each on average; I2's p orbital along the axis of Vzz holds 1.82 electrons, and the two across it 1.72 each on average. These counts move charge from anions to cations, so they compare only between sites with like neighbours, and to about 0.03 electron. In our tests an imbalance of under 0.2 electron followed the gradient poorly."]}, "run_times": {"this_property": ["r²SCAN+rVV10 single point with electric field gradients (12 atoms, 96 k-points): 23 s on 16 vCPUs (Intel Xeon).", "r²SCAN+rVV10 single point (12 atoms, 96 k-points): 33 s on 16 vCPUs (Intel Xeon).", "Together these used 15 vCPU-minutes."]}}